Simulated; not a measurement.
{"formula": "K2CaCu2Cl6", "space_group": "C2/m", "property": "orbital make-up of the electronic states", "method": {"name": "r²SCAN+rVV10, with Löwdin's projections of the states", "program": "our DFT code", "known_error": "In our tests on 61 crystals, our DFT code and VASP agreed within 0.05 eV on a centre and 1 point on a share nine times in ten, but another choice of orbitals often changes a share by 10 to 60% of itself, and typically moves a centre by 0.1 eV, or by 0.3 for an early metal's d and 0.7 for a metal's p."}, "notes": ["Our DFT code projects the states on free atoms' orbitals, made orthogonal by Löwdin's method, and our own script averages over energy, so counts and shares are approximate.", "A shell's centre is the mean energy of the middle 80% of its filled states, over all its element's atoms, and its marks are the means around their 10% and 90% points. Its count includes its share of the bonds, so a formally empty shell has one too.", "Energies are from the valence-band top, and states are counted down to −12 eV, or −17 for K 3p and Cl 3p. A shell may have gaps between its marks, so its centre is a mean and needn't be a level. Weight in a distant band can pull a mark far out, and the centre too.", "The shares of the highest filled and the lowest empty state are means over any states that are degenerate with them. Those within 0.3 eV can differ, since a flatter band nearby can outweigh that state.", "The empty d shell of Ca is projected on for the shares, and not for the counts.", "The d shell of Ca is wide enough to take in part of the neighbours' states, so its weight in the filled states can be too high.", "The remaining notes are on the crystal's structure and ground state.", "r²SCAN binds monovalent Cu in halides too weakly against divalent Cu and the metal, by 0.3 to 0.5 eV for each Cu atom in our tests against measurement. So it makes the real CuCl, CuBr and CuI unstable, and halides with less Cu too stable.", "r²SCAN+rVV10 puts Cu's and Ag's filled d levels too high, so such a compound's gap is typically 1 to 2 eV too narrow, and can close."], "caution": "Some of these results are doubtful; see the notes after them.", "values": {"filled_shells": {"K 3p": {"electrons_per_atom": 6.0, "centre_eV": -13.55, "lower_mark_eV": -13.6, "upper_mark_eV": -13.5}, "Cu 3d": {"electrons_per_atom": 9.8, "centre_eV": -0.85, "lower_mark_eV": -3.1, "upper_mark_eV": -0.2}, "Cl 3p": {"electrons_per_atom": 5.7, "centre_eV": -3.72, "lower_mark_eV": -4.9, "upper_mark_eV": -2.2}}, "shares_within_0.3_eV_of_the_valence_band_top_percent": {"Cu 3d": 77, "Cl 3p": 19, "Ca 3d": 1, "the rest": 2}, "shares_within_0.3_eV_of_the_conduction_band_bottom_percent": {"Cl 3p": 9, "Ca 3d": 7, "Cu 3d": 5, "the rest": 79}, "shares_of_the_highest_filled_state_percent": {"Cu 3d": 72, "Cl 3p": 25, "the rest": 2}, "shares_of_the_lowest_empty_state_percent": {"Cl 3p": 6, "Cu 3d": 6, "the rest": 88}}, "structure": {"cell": {"a": 12.514, "b": 7.249, "c": 7.339, "beta": 120.87}, "sites": [["K", "4i", 0.2332, 0, 0.7009], ["Ca", "2a", 0, 0, 0], ["Cu", "4i", 0.4505, 0, 0.294], ["Cl", "4i", 0.2451, 0, 0.1323], ["Cl", "8j", 0.0599, 0.2491, 0.313]], "relaxed_in": "r²SCAN+rVV10", "starting_structure": "a calculated one from the Alexandria database"}, "ground_state": {"method": "r²SCAN+rVV10", "program": "our DFT code", "energy_above_hull_meV_per_atom": 54, "magnetic_order": "none"}, "notes_on_the_results": {"notes": ["The highest energy at which K 3p holds most of the states is −13.49 eV, and the next band begins 7.65 eV above that.", "The rest of the states lies in shells that aren't named, such as most elements' outer s, or in no orbital, as between the atoms. At the conduction-band bottom it is so large that the named shells are a poor description. Most metals' empty p shells aren't projected on, so their neighbours' counts and shares take in part of that weight."]}, "run_times": {"this_property": ["Our DFT code, r²SCAN+rVV10 single point with density of states, 2 runs (11 atoms, 4×4×4 k-mesh, 9×9×9 k-mesh for the density of states): 23 to 29 s each on 16 vCPUs (Intel Xeon).", "Of these, the runs added for the analysis of the shells (methods run: r²SCAN+rVV10) used 7.7 vCPU-minutes.", "Of these, the runs added for the analysis of the band edges (methods run: r²SCAN+rVV10) used 6.1 vCPU-minutes.", "A calculation may also rest on runs that weren't added for it."]}}